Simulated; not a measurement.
{"formula": "Tl3PrPm2Te6", "space_group": "C2/m", "property": "effective masses", "method": {"name": "r²SCAN+rVV10 without spin–orbit coupling or phonons, as the bare bands' conductivity masses, averaged over each edge's carriers at 300 K", "program": "Our DFT code and BoltzTraP2 26.3.1", "known_error": "We have no test with 4f electrons in the core, and in our tests against HSE06 with spin–orbit coupling, r²SCAN's mean masses were 8% off for the electrons of 12 semiconductors and 13% off for the holes of nine, which were mostly too light."}, "notes": ["A carrier's mass is the harmonic mean over directions.", "The distance to the next band is the least at one k-point, among the states within 0.1 eV of the edge.", "Spin–orbit coupling on its heavy atoms can change the masses markedly.", "Real 4f levels, which are left out, can lie within the gap, and then take the place of a band edge.", "Coordinates of k are in the reciprocal axes of the conventional cell.", "The remaining notes are on the crystal's structure and ground state.", "Pr and Pm are calculated as trivalent, with their 4f electrons held in the core, so those moments and levels are left out. Their PAW files are pslibrary's, regenerated with an added f projector that was set by agreement with VASP.", "Without spin–orbit coupling, a narrow gap in r²SCAN+rVV10 of a compound of Sb, Te, Hg or Tl can be too wide as well as too narrow.", "With spin–orbit coupling a gap in r²SCAN+rVV10 is usually too narrow, so it needn't be nearer the real one than the gap without.", "The ground state's values with spin–orbit coupling are our DFT code's without it, plus the changes that VASP finds in r²SCAN, since our DFT code can't add it with our PAW files that hold 4f electrons in the core."], "caution": "The crystal's structure or ground state is in some doubt; see the notes after the results.", "structure": {"cell": {"a": 7.83, "b": 13.563, "c": 8.488, "beta": 107.9}, "sites": [["Tl", "2a", 0, 0, 0], ["Tl", "4g", 0, 0.3345, 0], ["Pr", "2d", 0, 0.5, 0.5], ["Pm", "4h", 0, 0.1668, 0.5], ["Te", "4i", 0.2372, 0, 0.7223], ["Te", "8j", 0.2429, 0.3316, 0.7234]], "relaxed_in": "r²SCAN+rVV10", "starting_structure": "a calculated one from the Alexandria database"}, "values": {"electron_mass_mₑ": 0.57, "electron_masses_by_direction_mₑ": {"along a": 0.4, "along b": 0.41, "normal to the ab plane": 3.4}, "electron_density_of_states_mass_mₑ": 2.1, "effective_density_of_conduction_states_at_300_K_per_cm3": 7.5e+19, "conduction_bottom_at": "zone-boundary point k = (0.5, 0.5, −0.5)", "distance_to_the_next_conduction_band_eV": 0.24, "hole_mass_mₑ": 0.22, "hole_masses_by_direction_mₑ": {"normal to the ab plane": 0.19, "along b": 0.25, "along a": 0.25}, "hole_density_of_states_mass_mₑ": 0.22, "effective_density_of_valence_states_at_300_K_per_cm3": 2.5e+18, "valence_top_at": "zone-boundary point k = (0, 0, 0.5)", "distance_to_the_next_valence_band_eV": 0.9}, "ground_state": {"method": "r²SCAN+rVV10", "program": "our DFT code", "energy_above_hull_meV_per_atom": 0, "magnetic_order_without_4f_moments": "none"}, "notes_on_the_results": {"notes": ["The remaining notes are on the crystal's structure and ground state.", "The ground state's band edges weren't searched for again with spin–orbit coupling, so its gap with that may be too wide."]}, "run_times": {"this_property": ["Our DFT code, r²SCAN+rVV10 single point with band energies, 6 runs (12 atoms, 4×4×4 k-mesh): from 15 s (bands at 272 k-points) to 49 s (bands at 320 k-points) on 16 vCPUs, summing to 3.1 min.", "BoltzTraP2, band interpolation and Boltzmann transport (12 atoms, 4 bands, 739 irreducible k-points): 33 s on 4 vCPUs (AMD EPYC).", "Together these used 52 vCPU-minutes."]}}